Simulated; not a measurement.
{"formula": "Ba4Ru3NbO12", "space_group": "R-3m", "property": "relaxed structure and formation energy", "method": {"name": "r²SCAN", "program": "dft", "known_error": "On oxides and halides in our tests, it missed measured formation enthalpies by 0.07 eV per atom and volumes by 1% on average. Its competing phases and elements may have used any of our builds. Put on one zero, their energies agreed within 0.13 meV per atom in nine of ten, but about one magnetic run in fifty ended in another state."}, "notes": ["A learned potential took the relaxation's first steps, and DFT finished it. No distortion of lower symmetry was looked for, except any that an order of spins or orbitals brings, so the crystal may be unstable against one.", "The hull is built from a list of measured and predicted phases of these elements, in the same method. Most of those were relaxed by a learned potential and then loosely by DFT, which in a few left the potential's cell as it was.", "In our tests the cohesive energies of 22 transition metals missed by 0.4 eV per atom on average, and a compound carries its elements' errors in proportion.", "The states at the Fermi level are averaged over about 0.1 eV.", "A label such as Ba1 counts that element's sites, in the structure's order.", "The formation energy is relative to bcc Ba, hcp Ru, bcc Nb and O₂ molecules.", "Our list of phases has no other structure of this formula, so none was compared.", "Without a U, r²SCAN can turn an insulating oxide or halide with moments into a metal.", "The calculation leaves out spin–orbit coupling, which is strong on Ru, and can change or remove the moments, and with them the order and any gap.", "r²SCAN can give a metal moments that are too large, or that the real one lacks, and can choose the wrong order."], "caution": "Some of these results are doubtful; see the notes after them.", "structure": {"cell": {"a": 5.767, "c": 28.645}, "sites": [["Ba", "6c", 0, 0, 0.2139], ["Ba", "6c", 0, 0, 0.3708], ["Ru", "3a", 0, 0, 0], ["Ru", "6c", 0, 0, 0.088], ["Nb", "3b", 0, 0, 0.5], ["O", "18h", 0.1564, 0.8436, 0.9556], ["O", "18h", 0.1643, 0.8357, 0.5394]], "relaxed_in": "r²SCAN", "before_relaxation": {"source": "a calculated one from the Open Quantum Materials Database", "space_group": "R-3m", "cell": {"a": 5.78, "c": 28.796}, "sites": [["Ba", "6c", 0, 0, 0.2136], ["Ba", "6c", 0, 0, 0.371], ["Ru", "3a", 0, 0, 0], ["Ru", "6c", 0, 0, 0.0878], ["Nb", "3b", 0, 0, 0.5], ["O", "18h", 0.1582, 0.8418, 0.9561], ["O", "18h", 0.1651, 0.8349, 0.5397]]}}, "values": {"formation_energy_eV_per_atom": -2.385, "energy_above_hull_meV_per_atom": 0, "cohesive_energy_eV_per_atom": 5.76, "band_gap_eV": 0.0, "states_at_fermi_level_per_eV_per_atom": 0.26, "unenhanced_sommerfeld_coefficient_mJ_per_K2_per_mol_of_atoms": 0.61, "density_g_per_cm3": 6.87, "volume_Å3_per_atom": 13.75, "magnetic_order": "antiferromagnetic", "kind_of_order_is_decided_in_this_method": true, "net_moment_μB_per_formula_unit": 0.0, "dimensions_of_bonding": 3, "is_polar": false, "nearest_neighbours_Å": {"Nb–O": 1.99, "Ru–O": 2.0, "Ba–O": 2.78}, "neighbours": {"Ba1": "12 O (3 at 2.78, 6 at 2.89 and 3 at 3.00 Å) [BaO₁₂ cuboctahedron]", "Ba2": "12 O (6 at 2.89, 3 at 2.94 and 3 at 3.05 Å) [BaO₁₂ anticuboctahedron]", "Ru1": "6 O at 2.01 Å and 2 Ru at 2.52 Å [RuO₆ octahedron, angles 84 to 96°]", "Ru2": "6 O (3 at 2.00 and 3 at 2.03 Å) and 1 Ru at 2.52 Å [RuO₆ octahedron, angles 85 to 92°]", "Nb": "6 O at 1.99 Å [NbO₆ octahedron]", "O1": "2 Ru at 2.00 and 2.01 Å (78° apart) and 4 Ba (1 at 2.78, 2 at 2.89 and 1 at 2.94 Å)", "O2": "1 Nb at 1.99 Å, 1 Ru at 2.03 Å (Nb–O–Ru 179°) and 4 Ba (2 at 2.89, 1 at 3.00 and 1 at 3.05 Å)"}, "shortest_distances_of_other_pairs_Å": {"Ba–Ru": 3.45, "Ba–Nb": 3.59, "Ba–Ba": 3.96}, "lowest_mixture_of_other_formulas": [{"formula": "BaRuO3", "space_group": "P6_3/mmc", "share_of_atoms": 0.688, "formation_energy_eV_per_atom": -2.047, "structure_is_from": "the Materials Project"}, {"formula": "Ba5Nb4O15", "space_group": "P-3m1", "share_of_atoms": 0.3, "formation_energy_eV_per_atom": -3.21, "structure_is_from": "the Materials Project"}, {"formula": "Ru", "share_of_atoms": 0.013}], "energy_above_that_mixture_meV_per_atom": -14}, "notes_on_the_results": {"notes": ["Through its 12 O, Ba1 shares faces with 7 Ba, 4 Ru and 3 Nb, and corners with 9 Ba and 3 Ru. Through its 12 O, Ba2 shares faces with 7 Ba, 6 Ru and 1 Nb, and corners with 9 Ba and 3 Ru. Through its 6 O, Ru1 shares faces with 6 Ba and 2 Ru, and corners with 6 Ba. Through its 6 O, Ru2 shares faces with 7 Ba and 1 Ru, and corners with 3 Ba and 3 Nb. Through its 6 O, Nb shares faces with 8 Ba, and corners with 6 Ru.", "The relaxed crystal is itself among the listed phases, one from OQMD.", "The Ru ions lie on a symmetry axis and, by a rough count from the net moment, may have their d level partly filled. Uniform strains that split it led to no clearly lower state, but no run started from a Jahn–Teller distortion that alternates from ion to ion. So r²SCAN could have missed a gap that needs such a distortion, or an order of the orbitals or charges.", "In its magnetic order, a distortion shifts atoms by up to 0.02 Å, which is averaged out in the structure that is given."]}, "run_times": {"relaxation_and_ground_state": ["The learned potential PET-MAD, first guess at the structure, which DFT may not use (20 atoms): 11 s on 4 vCPUs (AMD EPYC).", "r²SCAN single point, 8 runs (20 atoms): from 11 s (108 k-points, light settings) to 29 s (108 k-points, spin-polarised, light settings) on 4 vCPUs (AMD EPYC), summing to 2.9 min.", "r²SCAN single point, 23 runs (spin-polarised): from 10 s (20 atoms, 128 k-points, light settings) to 2.3 min (80 atoms, 64 k-points, light settings) on 16 vCPUs (AMD EPYC), summing to 14 min.", "r²SCAN relaxation, 7 runs (spin-polarised): from 27 s (20 atoms, 196 k-points, 6 steps) to 2.4 min (40 atoms, 80 k-points, 7 steps) on 16 vCPUs (AMD EPYC), summing to 8.9 min.", "r²SCAN single point with band energies (40 atoms, 196 k-points, bands at 59 k-points, spin-polarised): 92 s on 16 vCPUs (AMD EPYC).", "Together these used 6.7 vCPU-hours."]}}